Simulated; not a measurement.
{"formula": "Sr2Pd6As", "space_group": "C2/m", "property": "optical response and colour of a metal", "method": {"name": "r²SCAN", "program": "dft", "known_error": "In our tests on 21 metals, its reflectance near 633 nm missed the measured one by 4 percentage points in the median, but by 19 to 28 in copper, TiN and AuAl₂, and in an earlier test by 38 in VN."}, "notes": ["The spectrum is that of independent particles, without local fields or spin–orbit coupling. The free electrons' damping isn't calculated, but taken as 0.1 eV. The transitions between bands are smeared by 0.1 eV, and their lifetimes, which would smooth peaks and dips, are left out.", "A reflectance is a flat surface's at normal incidence, and the colour is that of its mirror reflection in daylight. They and ε are means over polarisations. The film is free-standing and has that mean ε, and the sunlight is AM1.5G. The sphere is far smaller than the wavelength, and a value for a range is a mean over photon energy.", "The lowest plasmon is taken as the first energy at which ε₁ rises through zero with an ε₂ under 2, or under 5 if that zero is sharp."], "values": {"unscreened_plasma_energy_of_free_electrons_eV": 3.69, "least_unscreened_plasma_energy_over_polarisations_eV": 3.18, "polarisation_of_plasmon_and_onset": "in the direction in which the crystal conducts best", "lowest_plasmon_eV": null, "interband_onset_eV": null, "reflectance_percent": {"450 nm": 46, "550 nm": 48, "633 nm": 52, "650 nm": 53}, "permittivity_at_633_nm": {"ε1": -2.8, "ε2": 14}, "interband_ε2": {"0.5 eV": 67, "0.75 eV": 33, "1 eV": 27, "1.25 eV": 22, "1.5 eV": 19, "2 eV": 13, "3 eV": 10, "5 eV": 5.3}, "plasmonic_quality_−ε1/ε2_at_633_nm": 0.2, "colour_CIELAB": {"L*": 75, "a*": 3, "b*": 3, "C*": 4}, "sunlight_absorbed_by_an_opaque_piece_percent": 44, "daylight_through_a_10_nm_film_percent": 35, "width_of_hyperbolic_range_eV": 0.0, "absorption_of_a_small_sphere_in_water_um2_per_um3": {"400 to 700 nm": 21, "700 to 1350 nm": 6.8}, "mean_interband_ε2_from_800_to_2500_nm": 30}, "structure": {"cell": {"a": 10.106, "b": 5.761, "c": 6.129, "beta": 105.48}, "sites": [["Sr", "4i", 0.3637, 0, 0.1706], ["Pd", "4i", 0.1165, 0, 0.69], ["Pd", "8j", 0.1408, 0.254, 0.3125], ["As", "2a", 0, 0, 0]], "relaxed_in": "r²SCAN", "starting_structure": "a calculated one from the Alexandria database"}, "ground_state": {"method": "r²SCAN", "program": "dft", "energy_above_hull_meV_per_atom": 58, "magnetic_order": "none"}, "notes_on_the_results": {"notes": ["The free electrons' plasma energy is 3.69 eV (4.4 at 45° from c, 3.3 at 29° from a and 3.2 along b). The plasmon is given for light polarised in the direction in which the crystal conducts best. That polarisation's ε₁ first rises through zero at 7.21 eV, but with an ε₂ of 2.7 that is too damped to count as a plasmon. With such a loss a zero counts only if its width is under a fifth of its energy, and this one's width is 3.59 eV. That polarisation has no plasmon up to 24 eV.", "For light polarised in the direction in which the crystal conducts best, the ε₂ of the transitions between bands is already over 1 at 0.3 eV, the lowest energy that is looked at, so no onset is given.", "At 633 nm, by axis, ε is −7.7 + 16i at 27° from c, −1.9 + 13i at 12° from a and 1.3 + 13i along b. Depending on the polarisation, the reflectance runs from 45 to 61%, a contrast of 16 points.", "The absorption of a small sphere of it in water has no strong, clear peak between 0.5 and 5 eV, but rises to 72 μm² per μm³ by 5 eV. The sphere's plasmon needs ε₁ near −3.5 and a small ε₂.", "From 1.73 eV to 3.16 eV, ε₁ is negative for one polarisation and positive for another, and that is the widest of several such stretches. But to count as hyperbolic it has to be larger in size than ε₂ in both, and no such range is 0.05 eV wide. Within that stretch it comes nearest at 2.60 eV, where ε is −3.2 + 10i nearly perpendicular to the ab plane and 2.8 + 11i along b."]}, "run_times": {"this_property": ["r²SCAN single point with independent-particle optics (9 atoms, 384 k-points, 164 bands, k·p interpolation between the k-points): 3.3 min on 4 vCPUs (AMD EPYC)."]}}